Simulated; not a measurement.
{"formula": "Fr2KNbTe4", "space_group": "I-42m", "property": "electric field gradients and quadrupole couplings", "method": {"name": "r²SCAN+rVV10", "program": "dft", "known_error": "In our tests on 74 crystals, 83 quadrupole couplings of various elements lay typically 10% from the measured ones, and within 25% four times in five, though small ones can be far off."}, "notes": ["The gradients are for atoms at rest. Vzz is the tensor's principal value of largest size. A coupling is the size of eQVzz/h, for the isotope's tabulated quadrupole moment Q (Stone, IAEA, INDC(NDS)-0833, 2021).", "Spin–orbit coupling is left out, which can move the gradients at and beside Te. In our tests it moved some heavy elements' by next to nothing, and Bi's in Bi₂Se₃ by over half.", "We haven't compared a gradient at Fr with measurement, so the known error doesn't cover it.", "The remaining notes are on the crystal's structure and ground state.", "Nearly all the compounds of Fr from which the hull is built are copies of like elements' compounds, so a missing competing phase is likelier than usual.", "The gap in r²SCAN+rVV10 is typically 20 to 30% too narrow, by our tests.", "With spin–orbit coupling a gap in r²SCAN+rVV10 is usually too narrow, so it needn't be nearer the real one than the gap without."], "values": {"sites": {"Fr": {"Vzz_1e21_V_per_m2": -22.6, "asymmetry": 0.58}, "K": {"Vzz_1e21_V_per_m2": -2.31, "asymmetry": 0.0, "isotope": "39K", "quadrupole_coupling_size_MHz": 3.37, "highest_NQR_line_MHz": 1.69}, "Nb": {"Vzz_1e21_V_per_m2": -0.21, "asymmetry": 0.0, "Vzz_axis": "along c", "isotope": "93Nb", "quadrupole_coupling_size_MHz": 1.63, "highest_NQR_line_MHz": 0.272}, "Te": {"Vzz_1e21_V_per_m2": 3.67, "asymmetry": 0.41}}}, "structure": {"cell": {"a": 9.275, "c": 8.414}, "sites": [["Fr", "4c", 0, 0.5, 0], ["K", "2a", 0, 0, 0], ["Nb", "2b", 0, 0, 0.5], ["Te", "8i", 0.1631, 0.1631, 0.3181]], "relaxed_in": "r²SCAN+rVV10", "starting_structure": "a guess, made by putting other elements into another crystal's structure, with its cell estimated from like compounds, by learned potentials and a fit to DFT's volumes"}, "ground_state": {"method": "r²SCAN+rVV10", "program": "dft", "energy_above_hull_meV_per_atom": 5, "magnetic_order": "none"}, "notes_on_the_results": {"notes": ["By Löwdin's projections, Nb's d orbitals hold 4.02 electrons, and dxy + dx²−y² − (dxz + dyz)/2 − dz² is −0.01, with z along the axis of Vzz. These counts move charge from anions to cations, so they compare only between sites with like neighbours, and to about 0.03 electron. A positive imbalance makes Vzz more positive, but uneven p orbitals, which aren't counted, often outweigh it."]}, "run_times": {"this_property": ["r²SCAN+rVV10 single point with electric field gradients (8 atoms, 5×5×5 k-mesh): 42 s on 4 vCPUs (Intel Xeon).", "r²SCAN+rVV10 single point (8 atoms, 5×5×5 k-mesh): 56 s on 4 vCPUs (Intel Xeon).", "Together these used 6.5 vCPU-minutes."]}}